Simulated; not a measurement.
{"formula": "TaMoS4", "space_group": "Cmm2", "property": "magnetic ground state among collinear orders", "method": {"name": "r²SCAN+rVV10", "program": "dft", "known_error": "On insulators without a U in our tests, it told rightly whether a magnet has a net moment or is an antiferromagnet in 124 of 135, missed measured ordered moments by 0.4 μB on average, and gave an order to 9 of 22 that really have none. Its competing phases and elements may have used any of our builds. Put on one zero, their energies agreed within 0.13 meV per atom in nine of ten, but about one magnetic run in fifty ended in another state."}, "notes": ["The moments are spins alone, and a site's is that within a sphere whose radius is about 0.4 of its atom's shortest bond.", "The values with spin–orbit coupling rest on a further run, with no atom moved and the spins started along c. All the others leave it out."], "caution": "Some of these results are doubtful; see the notes after them.", "values": {"magnetic_order": "antiferromagnetic", "kind_of_order_is_decided_in_this_method": true, "net_moment_μB_per_formula_unit": 0.0, "site_moments_μB": {"Mo": [0.25, -0.25]}, "with_spin_orbit": {"sizes_of_spin_moments_μB": {"Mo": 0.24}}, "without_it_on_the_same_k_points": {"sizes_of_spin_moments_μB": {"Mo": 0.25}}, "list_of_orders": [{"order": "the ground state's order (spins opposed in all of the Mo–Mo pairs at 3.27 Å)", "energy_meV_per_magnetic_atom": -7.9}, {"order": "no moments", "energy_meV_per_magnetic_atom": 0}]}, "structure": {"cell": {"a": 3.268, "b": 12.354, "c": 5.647}, "sites": [["Ta", "2a", 0, 0, 0], ["Mo", "2b", 0, 0.5, 0.4913], ["S", "4e", 0, 0.1235, 0.6582], ["S", "4e", 0, 0.3737, 0.1638]], "relaxed_in": "r²SCAN+rVV10", "starting_structure": "a calculated one from the Open Quantum Materials Database"}, "ground_state": {"method": "r²SCAN+rVV10", "program": "dft", "energy_above_hull_meV_per_atom": 14}, "notes_on_the_results": {"notes": ["By their coarse meshes of k-points, the list's energies can be several meV off.", "In a separate calculation of its elastic constants at 0 K, a strain lowered the structure's energy, so it came out mechanically unstable. These values are for it undistorted.", "Another structure of this formula, one from the Materials Project in space group Pm, lies 6 meV per atom below the crystal.", "Spins are opposed in all of the Mo–Mo pairs at 3.27 Å. The spins form alternating (111) layers, 2.8 Å apart.", "This is the lowest state found from 12 collinear starts. The list's distances and energies, per Mo, are from rougher runs with fewer k-points, on the structure relaxed from parallel spins. With the two compared states relaxed and with the full k-points, this state lies 10.5 meV per Mo below the state without moments.", "In r²SCAN+rVV10, a gap as narrow as this crystal's is often half the real one, or less."]}}